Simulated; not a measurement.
{"material": "amorphous Si₆₃B₃₀P₇ oxide", "family": "silicate glasses and oxynitrides", "design": {"base": "Si", "second": "B", "second_percent": 30, "third": "P", "third_percent": 7, "fourth": null, "fourth_percent": 0, "nitrogen": 0}, "nominal_atomic_percent": {"B": 10.4, "O": 65.34, "P": 2.43, "Si": 21.84}, "method": "One cell of this glass, which learned potentials quenched from the melt and DFT then relaxed. One cell's values scatter about the glass's. Springs kept the hot anions from pairing. So fast a quench leaves more disorder than a real glass has, and the composition may really crystallise or unmix. VASP then calculated the cells in r²SCAN+rVV10 at one k-point, without spin. A cell counts as relaxed if no force is over 0.15 eV/Å. A learned potential proposes how the ions follow a strain or a field, and directions in which it slides are pinned. That can leave one cell's modulus a fifth too high. The moduli are Voigt's averages, an upper bound. Neighbours are counted within 1.32 times the cation's usual distance to its three nearest anions, and their means are over the cations. The mean bond length averages each kind of bond's median. The formation energy is from the elements' crystals and molecules, whose runs had their own cutoff and k-meshes, with no correction. The electrons' responses are plain r²SCAN's. The spectrum is of independent electrons on a finer mesh, with the empty bands raised by HSE06's shift. Tauc's line is fitted where α is 30,000 to 200,000 per cm, and no gap is given where it ends well below the cells' lowest transitions. The index is at 633 nm, from ε∞ in a finite field, with that spectrum's dispersion.", "check_against_measurements": {"summary": "Against measurements on dense films and bulk glasses of oxides and oxynitrides, this method's mean error, and its root-mean-square error in a change, were: density 1% low and 5% (45 cases); Young's modulus 18% low and 21% (29 cases); index 1% high and 3% (34 cases); dielectric constant κ 3% low and 37% (76 cases); Tauc gap 13% low and 23% (31 cases, and 1 with no value). Over amorphous materials of all sorts, they were 1% high and 2% for 50 bond lengths, and 1% high and 13% for 53 coordination numbers. No formation energy or thermal conductivity was compared.", "properties": {"density": {"bar": "met", "least_change_taken_as_resolved": "12%"}, "Young's modulus": {"bar": "missed, with an error in a change of 21% (23% among films), against a bar of 11% and 64% for predicting no change", "least_change_taken_as_resolved": "26%"}, "refractive index": {"bar": "missed, with an error in a change of 4.1% among films, against a bar of 3.5% and 19% for predicting no change", "least_change_taken_as_resolved": "7%"}, "dielectric constant κ": {"bar": "missed, with an error in a change of 37% (45% among films), against a bar of 15% and 90% for predicting no change", "least_change_taken_as_resolved": "57%"}, "Tauc gap": {"bar": "missed, with an error in a change of 23%, against a bar of 9% and 39% for predicting no change", "least_change_taken_as_resolved": "26%"}, "mean bond length": {"bar": "missed, with an error in a change of 2.7% among films, against a bar of 2% and 22% for predicting no change", "least_change_taken_as_resolved": "4%"}, "mean coordination number": {"bar": "missed, with an error in a change of 13% (15% among films), against a bar of 10% and 69% for predicting no change", "least_change_taken_as_resolved": "17%"}}}, "atoms_in_the_cell": {"B": 10, "O": 64, "P": 2, "Si": 22}, "density_g_per_cm3": 2.153, "mean_coordination": 3.706, "mean_bond_length_angstrom": 1.557, "formation_energy_ev_per_atom": -2.791, "static_dielectric_constant": 3.715, "refractive_index": 1.465, "tauc_gap_ev": 8.441, "electronic_dielectric_constant": 2.126, "hse06_gap_between_levels_at_gamma_ev": 7.197, "failures": ["It gave no elastic constants. They came out unstable, which this method's noise can cause."], "structure_from_the_learned_potential": {"cubic_cell_side_angstrom": 11.179, "positions_angstrom": {"B": [[3.752, 4.81, 6.905], [10.879, 2.6, 7.696], [9.823, 8.98, 1.764], [4.831, 4.878, 2.765], [5.112, 2.926, 10.959], [6.582, 7.635, 9.982], [8.507, 10.227, 0.035], [0.453, 8.944, 9.641], [6.279, 2.511, 3.918], [6.202, 6.431, 3.846]], "O": [[7.928, 7.406, 9.922], [2.222, 2.588, 1.143], [10.573, 8.145, 9.96], [9.461, 7.305, 5.178], [4.179, 1.946, 10.831], [4.741, 4.226, 10.686], [2.722, 3.987, 7.179], [3.903, 10.108, 10.217], [4.125, 3.707, 2.695], [3.732, 8.176, 5.189], [5.79, 6.632, 10.446], [6.088, 8.863, 9.641], [5.962, 3.07, 5.119], [5.112, 5.547, 3.931], [3.389, 6.039, 6.386], [9.139, 8.132, 7.742], [3.964, 7.947, 2.524], [7.973, 0.238, 0.436], [5.827, 1.882, 7.399], [6.052, 7.783, 4.004], [1.385, 9.742, 5.957], [2.158, 3.145, 9.597], [9.052, 4.503, 2.155], [9.988, 2.939, 6.743], [8.28, 2.041, 9.727], [4.256, 0.63, 5.634], [8.719, 9.931, 9.874], [11.095, 5.777, 3.731], [4.941, 10.553, 7.829], [1.558, 10.21, 3.539], [9.764, 7.856, 2.559], [10.424, 10.383, 4.706], [3.412, 6.503, 0.359], [3.337, 1.463, 7.936], [1.548, 3.556, 3.401], [1.556, 8.06, 1.694], [0.538, 8.194, 4.278], [2.446, 10.494, 1.25], [1.915, 0.73, 10.371], [7.087, 3.212, 3.08], [0.937, 2.179, 7.337], [10.915, 9.822, 1.697], [0.286, 4.764, 1.357], [5.807, 1.292, 3.545], [10.636, 2.722, 9.025], [1.383, 9.284, 10.549], [9.566, 5.537, 7.052], [3.214, 1.356, 3.335], [6.157, 0.322, 9.827], [9.419, 4.501, 10.634], [7.429, 5.91, 3.612], [2.348, 5.839, 2.654], [5.394, 5.46, 1.652], [10.137, 2.531, 0.518], [8.878, 4.159, 4.805], [8.753, 9.26, 0.982], [5.271, 7.584, 7.185], [7.555, 3.872, 7.086], [0.314, 7.356, 6.863], [4.655, 10.152, 3.68], [2.789, 8.154, 7.46], [6.375, 2.525, 0.114], [0.641, 9.444, 8.378], [5.044, 4.465, 7.112]], "P": [[0.545, 9.735, 4.64], [3.945, 7.496, 6.595]], "Si": [[6.105, 3.315, 6.7], [8.091, 4.441, 3.429], [4.609, 0.821, 7.187], [2.567, 2.15, 10.807], [4.452, 0.543, 4.04], [7.175, 1.264, 10.63], [9.068, 8.403, 9.35], [0.988, 4.975, 2.811], [4.625, 8.551, 3.858], [5.286, 10.222, 9.383], [8.996, 4.157, 6.414], [1.262, 8.631, 7.147], [2.466, 10.461, 10.807], [1.314, 9.631, 2.006], [2.297, 2.683, 8.034], [2.833, 7.093, 1.765], [9.878, 7.093, 6.735], [10.032, 4.133, 0.95], [4.838, 5.711, 0.147], [2.786, 2.768, 2.663], [10.439, 7.255, 3.893], [9.56, 2.903, 10.182]]}}, "structure_relaxed_by_dft": {"cubic_cell_side_angstrom": 11.18, "positions_angstrom": {"B": [[3.767, 4.759, 6.895], [10.874, 2.72, 7.581], [9.823, 9.01, 1.791], [4.815, 4.862, 2.831], [5.133, 2.94, 10.889], [6.597, 7.631, 10.036], [8.527, 10.266, 0.059], [0.489, 8.925, 9.677], [6.241, 2.51, 3.911], [6.253, 6.474, 3.76]], "O": [[7.95, 7.412, 9.99], [2.282, 2.631, 1.156], [10.59, 8.157, 10.015], [9.434, 7.33, 5.204], [4.2, 1.951, 10.802], [4.738, 4.239, 10.631], [2.756, 3.905, 7.169], [3.956, 10.132, 10.27], [4.09, 3.704, 2.87], [3.738, 8.114, 5.16], [5.799, 6.647, 10.527], [6.102, 8.841, 9.635], [5.994, 3.009, 5.152], [5.187, 5.574, 3.949], [3.379, 5.986, 6.378], [9.142, 8.136, 7.79], [3.963, 7.927, 2.505], [8.015, 0.297, 0.431], [5.775, 1.866, 7.454], [6.079, 7.822, 3.943], [1.386, 9.718, 5.979], [2.14, 3.116, 9.6], [9.123, 4.318, 2.196], [10.066, 3.006, 6.538], [8.361, 2.033, 9.679], [4.255, 0.616, 5.644], [8.739, 9.939, 9.903], [11.06, 5.78, 3.741], [4.936, 10.521, 7.845], [1.568, 10.18, 3.571], [9.759, 7.883, 2.582], [10.44, 10.382, 4.725], [3.378, 6.485, 0.354], [3.285, 1.379, 7.954], [1.483, 3.553, 3.401], [1.537, 8.049, 1.716], [0.525, 8.182, 4.309], [2.479, 10.47, 1.291], [1.929, 0.718, 10.434], [6.985, 3.267, 3.053], [0.901, 2.136, 7.372], [10.928, 9.838, 1.711], [0.289, 4.825, 1.34], [5.751, 1.301, 3.52], [10.55, 3.091, 8.849], [1.44, 9.267, 10.568], [9.502, 5.549, 7.07], [3.154, 1.348, 3.374], [6.219, 0.304, 9.808], [9.32, 4.55, 10.69], [7.458, 5.968, 3.387], [2.336, 5.837, 2.68], [5.307, 5.391, 1.662], [10.294, 2.579, 0.358], [8.723, 4.266, 4.81], [8.749, 9.314, 1.024], [5.268, 7.537, 7.149], [7.587, 3.768, 7.141], [0.292, 7.339, 6.88], [4.612, 10.148, 3.678], [2.797, 8.098, 7.433], [6.413, 2.562, 0.009], [0.681, 9.403, 8.405], [5.071, 4.45, 7.094]], "P": [[0.549, 9.718, 4.664], [3.943, 7.438, 6.564]], "Si": [[6.117, 3.27, 6.726], [8.052, 4.452, 3.367], [4.582, 0.783, 7.205], [2.584, 2.152, 10.825], [4.413, 0.537, 4.043], [7.229, 1.285, 10.576], [9.084, 8.405, 9.399], [0.961, 4.989, 2.819], [4.623, 8.545, 3.836], [5.318, 10.212, 9.394], [8.962, 4.175, 6.391], [1.27, 8.596, 7.159], [2.508, 10.453, 10.848], [1.32, 9.626, 2.029], [2.279, 2.631, 8.042], [2.813, 7.078, 1.765], [9.851, 7.097, 6.76], [10.068, 4.127, 0.926], [4.811, 5.698, 0.154], [2.757, 2.775, 2.711], [10.412, 7.262, 3.915], [9.574, 3.012, 10.097]]}}, "run_times": ["melt and quench on the learned potential PET-MAD-S 1.6 (with VASP's single points, to correct its pressure), 6 runs (98 to 104 atoms): 5,725 to 6,508 s each on 4 vCPUs (AMD EPYC).", "r²SCAN+rVV10 relaxation in VASP, 6 runs (98 to 104 atoms): 301 to 1,233 s each on 16 vCPUs (AMD EPYC, Intel Xeon).", "r²SCAN response to a field in VASP, 4 runs (98 to 104 atoms): 859 to 1,578 s each on 16 vCPUs (AMD EPYC, Intel Xeon).", "r²SCAN response to a field in VASP (again, by damped steps, as the Born charges had missed their sum rule), 2 runs (98 to 104 atoms): 2,544 to 3,294 s each on 16 vCPUs (AMD EPYC).", "r²SCAN+rVV10 force constants in VASP, 4 runs (98 to 104 atoms): 427 to 766 s each on 16 vCPUs (AMD EPYC, Intel Xeon).", "r²SCAN+rVV10 elastic constants in VASP, 4 runs (98 to 104 atoms): 676 to 951 s each on 16 vCPUs (AMD EPYC, Intel Xeon).", "HSE06 levels in VASP, 4 runs (98 to 104 atoms): 122 to 181 s each on 16 vCPUs (AMD EPYC, Intel Xeon).", "r²SCAN optical spectrum in VASP, 4 runs (98 to 104 atoms): 456 to 613 s each on 16 vCPUs (AMD EPYC, Intel Xeon).", "r²SCAN+rVV10 elastic constants in VASP, with no result, 2 runs: 964 to 983 s each on 16 vCPUs (AMD EPYC, Intel Xeon)."]}